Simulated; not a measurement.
{"material": "an amorphous solid of 80.0% TeO₂, 15.0% Li₂O, 5.0% Nb₂O₅ by moles", "nominal_atomic_percent": {"Li": 9.38, "Nb": 3.12, "O": 62.5, "Te": 25.0}, "how_its_cells_were_made": "The learned potential PET-MAD-S 1.6 cooled 6 melts of about 97 atoms (starting temperature 3300 to 3600 K) at 90 to 98 K/ps, with its pressure corrected to DFT's, to 45% of their starting temperature, and then to 300 K in a few ps. VASP, in r²SCAN+rVV10 without spin, then relaxed each glass's atoms and volume at 0 K. Springs kept the hot anions from pairing. So fast a quench leaves more disorder than a real glass has, and the composition may really crystallise or unmix.", "cell": "Number 6 of 6. One cell's values scatter about the glass's.", "atoms_in_the_cell": {"Li": 9, "Nb": 3, "O": 60, "Te": 24}, "structure": {"method": "A learned potential's quench, last relaxed in r²SCAN+rVV10 by our DFT code.", "cubic_cell_side_angstrom": 11.311, "positions_angstrom": {"Li": [[3.47, 2.61, 8.95], [6.64, 3.0, 6.7], [1.2, 10.6, 0.13], [3.84, 6.16, 1.79], [6.78, 2.1, 9.82], [3.78, 5.33, 10.74], [6.69, 9.99, 3.55], [1.62, 0.77, 5.17], [3.74, 1.76, 6.71]], "Nb": [[9.96, 5.52, 5.0], [4.91, 11.15, 9.12], [6.12, 5.67, 4.41]], "O": [[7.07, 3.9, 10.39], [10.44, 8.94, 7.71], [8.57, 9.9, 9.32], [0.53, 5.56, 4.9], [9.92, 5.23, 6.96], [6.81, 6.47, 2.69], [7.14, 8.49, 0.77], [8.45, 7.06, 8.6], [6.33, 1.93, 2.54], [10.32, 10.02, 5.29], [9.52, 1.01, 8.17], [0.73, 2.93, 1.37], [8.07, 1.78, 6.0], [9.56, 5.98, 3.16], [7.64, 0.88, 11.31], [10.99, 1.29, 5.66], [0.48, 1.03, 10.67], [2.05, 6.43, 10.43], [4.83, 3.03, 7.66], [6.76, 0.53, 8.6], [2.97, 4.86, 6.4], [7.96, 6.15, 5.26], [3.0, 10.93, 0.75], [8.54, 3.52, 1.64], [0.73, 9.08, 9.97], [7.02, 4.02, 3.82], [8.25, 5.94, 0.55], [1.62, 8.83, 1.27], [4.31, 8.26, 1.13], [0.86, 3.91, 10.25], [2.19, 1.69, 7.85], [10.0, 7.51, 5.49], [4.58, 0.13, 7.07], [3.33, 1.61, 4.93], [5.32, 9.19, 8.02], [2.33, 4.04, 3.94], [5.46, 10.18, 10.66], [5.17, 10.6, 2.5], [5.49, 4.5, 5.75], [7.35, 4.54, 7.65], [5.85, 7.35, 5.42], [3.37, 4.32, 0.96], [4.39, 5.75, 3.63], [0.85, 8.44, 3.95], [4.65, 1.42, 9.91], [5.43, 6.11, 0.15], [9.62, 3.64, 4.78], [2.24, 7.58, 8.01], [0.99, 0.02, 3.54], [2.92, 10.57, 9.05], [7.6, 10.94, 2.09], [6.34, 9.95, 5.48], [10.91, 6.45, 9.31], [10.14, 10.0, 2.26], [7.95, 8.56, 3.85], [2.03, 6.41, 2.6], [1.63, 10.55, 6.5], [3.15, 1.94, 2.27], [3.24, 4.53, 9.11], [9.98, 1.14, 1.35]], "Te": [[1.35, 0.09, 8.17], [3.39, 9.77, 2.1], [0.16, 8.65, 5.96], [1.34, 5.27, 9.01], [6.83, 4.64, 0.73], [8.82, 5.14, 8.54], [8.24, 10.95, 7.81], [0.61, 7.62, 2.28], [9.01, 10.88, 0.77], [4.68, 9.7, 6.34], [2.54, 2.73, 0.62], [2.48, 5.84, 4.65], [10.51, 11.27, 3.78], [8.12, 2.64, 3.23], [9.99, 8.16, 9.4], [8.42, 7.24, 2.09], [3.88, 2.9, 3.77], [4.56, 4.85, 7.51], [10.77, 2.43, 11.29], [7.69, 8.08, 5.65], [9.76, 2.37, 6.54], [2.42, 8.28, 9.7], [5.67, 8.08, 11.03], [6.03, 0.57, 1.19]]}}, "density": {"method": "The volume that VASP's r²SCAN+rVV10 gave after the learned potential's quench.", "known_error": "It was 4% from the measured density (root mean square) in 45 oxide glasses and dense films.", "g_per_cm3": 5.01}, "thermal_conductivity": {"method": "Calculated by the harmonic theory of Allen and Feldman, in r²SCAN+rVV10 without spin, by our plane-wave PAW DFT code. That relaxed the cell's atoms again at its volume, to 0.003 eV/Å, and found its force constants by perturbation theory, at 500 eV and Γ. They were interpolated to 4×4×4 wavevectors, with the long-ranged forces of the Born charges. A mode's diffusivity sums its couplings to the others by the heat flux, and we gave that sum's delta function a Gaussian's standard deviation of 1 meV, which is four spacings of the lower half of the modes. The modes have Bose–Einstein statistics, and the structure is frozen at every temperature. Anharmonicity, the long free paths of sound waves, any electrons' heat and a film's interfaces are left out.", "known_error": "It usually reads low, and it failed its check on films. For about 55 bulk oxide glasses at room temperature, it gave a median 0.8 of the measured value, and 0.65 to 1.1 for eight in ten. About a quarter of those were measured as diffusivities, which we multiplied by our own heat capacities. For 19 oxide and nitride films the median was 0.8 too, but that range was 0.5 to 1.6, and it predicted the changes between one laboratory's films no better than assuming none. In–Zn and In–Ga–Zn oxides read 0.45 to 0.75, and no oxide of Hf or Zr could be checked. Other temperatures are nearly unchecked, and the cold values can be much lower still, as Si₃N₄'s was at 100 K.", "at_300_k_w_per_m_k": 0.569, "along_x_y_and_z_at_300_k_w_per_m_k": [0.585, 0.613, 0.51], "by_temperature_w_per_m_k": {"100 K": 0.303, "150 K": 0.406, "200 K": 0.479, "250 K": 0.532, "300 K": 0.569, "400 K": 0.617, "500 K": 0.643, "600 K": 0.659}}, "dielectric_response": {"method": "Perturbation theory in r²SCAN+rVV10 by our DFT code, on a shifted 2×2×2 mesh, with the ions' part from the harmonic modes at Γ. One soft mode can dominate that part in a cell.", "known_error": "These weren't themselves checked against measurements. In 356 oxide cells both constants were a median 2% above those of a method in VASP, whose static constant erred by about 25% against measured oxides. That one was 1.6 to 1.8 times too high for five of nine films with much La or Zr, and only 0.4 to 0.6 of the four highest measured constants, those of Nb₂O₅, SrTa₂O₆, LaLuO₃ and a bismuth borate.", "electronic_dielectric_constant": 4.25, "static_dielectric_constant": 23.4, "mean_born_charges_e": {"Li": 1.18, "Nb": 6.37, "O": -2.14, "Te": 4.12}}, "run_times": ["r²SCAN+rVV10 relaxation, perturbation theory with a field and Allen–Feldman sums in our DFT code (96 atoms): 571 s on 16 vCPUs (AMD EPYC)."]}